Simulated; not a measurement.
{"formula": "Sc6Pt5Ge", "space_group": "P2/m", "property": "plasma frequency and Fermi velocity", "method": {"name": "r²SCAN", "program": "The DFT code and BoltzTraP2 26.3.1", "known_error": "In our tests on 28 metals, its plasma frequencies missed the measured ones by 13% in the median and were mostly too high, most of all in the magnets Fe and FeSn, at 1.7 and 2.6 times the measured."}, "notes": ["BoltzTraP2 interpolated the bands from 15167 irreducible k-points. The sums over the Fermi surface are at 300 K, without spin–orbit coupling. The plasma frequency is Drude's, unscreened. All electrons are taken to have one mean free path λ, which isn't calculated. Correlations that make electrons heavier are left out."], "values": {"plasma_frequency_eV": 4.4, "rms_fermi_velocity_1e5_m_per_s": 5.08, "resistivity_times_mean_free_path_1e-16_ohm_m2": 14.0, "lowest_plasma_frequency_eV": 3.59, "highest_plasma_frequency_eV": 5.41, "resistivity_times_mean_free_path_along_best_axis_1e-16_ohm_m2": 10.0, "resistivity_times_mean_free_path_along_worst_axis_1e-16_ohm_m2": 19.9}, "structure": {"cell": {"a": 4.743, "b": 6.448, "c": 7.374, "beta": 107.89}, "sites": [["Sc", "2i", 0, 0.2466, 0], ["Sc", "4o", 0.3115, 0.2486, 0.6609], ["Pt", "1d", 0.5, 0, 0], ["Pt", "2m", 0.1965, 0, 0.3339], ["Pt", "2n", 0.21, 0.5, 0.3198], ["Ge", "1e", 0.5, 0.5, 0]], "relaxed_in": "r²SCAN", "starting_structure": "a calculated one from the Alexandria database"}, "ground_state": {"method": "r²SCAN", "program": "dft", "energy_above_hull_meV_per_atom": 56, "magnetic_order": "none"}, "notes_on_the_results": {"notes": ["The plasma frequency is 5.41 eV along b, 3.99 at 18° from c and 3.59 at 18° from the normal to the bc plane, with a root mean square of 4.40. On their own k-mesh, these sums have 0.51 states per eV and atom at the Fermi level.", "The resistivity times λ is 10.0 × 10⁻¹⁶ Ω m² along b, 15.6 at 6° from [10−1] and 19.9 at 21° from the normal to the bc plane, with a harmonic mean of 14.0."]}, "run_times": {"this_property": ["r²SCAN single point with band energies, 29 runs (12 atoms, 192 k-points): from 14 s (bands at 105 k-points) to 54 s (bands at 1,083 k-points) on 16 vCPUs, summing to 18 min.", "BoltzTraP2, band interpolation and Boltzmann transport, 4 runs (12 atoms, 7 bands): from 6 s (105 irreducible k-points) to 32 s (1,958 irreducible k-points) on 4 vCPUs (AMD EPYC), summing to 60 s.", "BoltzTraP2, band interpolation and Boltzmann transport, 2 runs (12 atoms, 7 bands): 86 s (5,334 irreducible k-points) and 15 min (15,167 irreducible k-points) on 32 vCPUs (AMD EPYC).", "Together these used 14 vCPU-hours."]}}